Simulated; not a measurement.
{"formula": "Pr5Tl3", "space_group": "I4/mcm", "property": "phonon-limited electrical resistivity", "method": {"name": "An attempt at harmonic phonons and their coupling to the electrons by linear response in r²SCAN, without spin–orbit coupling", "program": "our DFT code", "known_error": "In our tests, several metals that have been made had an imaginary phonon in PBEsol, and of the 48 that didn't, three had one in r²SCAN."}, "notes": ["The run wasn't on the structure given, but on the one to which it relaxes again in r²SCAN without moments.", "The remaining notes are on the crystal's structure and ground state.", "Pr is calculated as trivalent, with its 4f electrons held in the core, so their moment and levels are left out. Its PAW file is pslibrary's, regenerated with an added f projector that was set by agreement with VASP.", "The ground state's values with spin–orbit coupling are our DFT code's without it, plus the changes that VASP finds in r²SCAN, since our DFT code can't add it with our PAW files that hold 4f electrons in the core."], "caution": "The crystal's structure or ground state is in some doubt; see the notes after the results.", "structure": {"cell": {"a": 12.682, "c": 6.351}, "sites": [["Pr", "4b", 0, 0.5, 0.25], ["Pr", "16k", 0.0865, 0.2172, 0], ["Tl", "4a", 0, 0, 0.25], ["Tl", "8h", 0.1599, 0.6599, 0]], "relaxed_in": "r²SCAN", "starting_structure": "a calculated one from the Materials Project"}, "values": {"resistivity_300K_microohm_cm": null}, "ground_state": {"method": "r²SCAN", "program": "our DFT code", "energy_above_hull_meV_per_atom": 0, "magnetic_order_without_4f_moments": "ferrimagnetic", "kind_of_order_is_decided_in_this_method": false}, "notes_on_the_results": {"notes": ["No value is given. The ground state has moments, which a run in PBEsol didn't keep, and this calculation is of the crystal without them.", "Its phonons are real at the calculated wavevectors but come out imaginary between them, as they do in a crystal that is nearly unstable, or on a mesh that is too coarse. One such is 1.6i meV, which may be a real instability or the interpolation's fault. No larger mesh was tried, by our limits on a calculation's memory and time.", "The remaining notes are on the crystal's structure and ground state.", "The magnetic order is undecided, since the lowest states are too close to rank with confidence. DFT often gives a metal weak moments, outside its 4f shells, that the real one lacks, so this one's may not be real. In the real crystal, ordered 4f spins can induce such weak moments, and set their order."]}, "run_times": {"this_property": ["Our DFT code, r²SCAN single point, 2 runs (16 atoms): 22 s (24 k-points) and 61 s (180 k-points) on 4 vCPUs (Intel Xeon).", "Our DFT code, r²SCAN relaxation (16 atoms, 81 k-points, 4 steps): 28 s on 16 vCPUs (Intel Xeon).", "Our DFT code, r²SCAN DFPT electron–phonon coupling with its ground state, Boltzmann resistivity and Eliashberg equations, completed despite an imaginary phonon (16 atoms, 81 k-points, 3-point q-mesh, 1,536-point fine k- and q-mesh): 2.7 h on 60 vCPUs (Intel Xeon).", "Together these used 164 vCPU-hours."]}}